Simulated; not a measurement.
{"material": "MgLa on 4H-SiC(000-1)", "family": "contacts to silicon carbide", "design": {"semiconductor": "4H-SiC", "face": "(000-1)", "contact": "MgLa"}, "name": "MgLa on 4H-SiC(000-1)", "semiconductor": "4H-SiC", "semiconductor_face": "(000-1)", "contact": "MgLa", "contact_structure": "relaxed from COD 1523871", "contact_space_group": "Pm-3m", "spin": "none, so any magnetic order is left out", "terminating_element": null, "segregated_element": null, "method": "Periodic cells of alternating semiconductor and contact, each with two interfaces and its own orientation of the contact, which takes the strain. The learned potential PET-MAD chose each cell's endings and arrangement. Our DFT code then relaxed all but the semiconductor's middle in r²SCAN (PAW, 480 eV). A barrier joins r²SCAN's Fermi level to the bulk's HSE06 band edges through the electrostatic potential in that middle, with spin–orbit coupling in the valence edge. It is the named face's, and the interface energy is the mean of that face's and the opposite one's. The interface energy is against the bulk semiconductor and the strained contact, whose strain energy is the learned potential's, at the chemical potentials given, which are in the middle of any range that is left free, and against the pure element for any added atoms. That with no reservoir has each cell at the potentials that favour it least, of those that the two crystals allow. A relaxation has settled once its forces are under 0.12 eV/Å and the next step promises under 0.03 eV, or once they are under 0.35 eV/Å and two steps have gained under 0.03 eV.", "check_against_measurements": {"summary": "This method failed its comparison with measurements on such contacts. Against 8 published barriers of cleanly laid or reacted contacts on bare 6H-SiC, it was 0.39 eV off (root mean square), and 0.18 eV too high on average. Seven more, on oxygen-covered 3C-SiC, were 0.71 eV too low. Over all 15, the difference between two contacts was 0.51 eV off, which is worse than the 0.41 eV of predicting none, and had the right sign in only 12 of 23 pairs that differ by 0.2 eV or more. Most compounds, and interface energies, are unchecked. The calculated gaps are 0.11 to 0.14 eV under the measured ones in Hara's thesis (Kyoto University). So these values are this method's, and aren't known to be a real contact's.", "properties": {}}, "notes": ["on this polar face the barrier is rough, as the potential's slope in the semiconductor's middle is followed in a straight line to the face", "every interface is clean and at 0 K; the search lets the outer 3 to 4 Å of each crystal mix, which for a reactive metal can take up most or all of the contact, as that may be only 11 Å thick", "the search is short and can miss the lowest arrangement, and the barriers have no image lowering or band bending", "the k-mesh is shifted to leave out the zone's centre, so states at a band's very edge aren't sampled; a negative barrier means that the Fermi level lies in the band, and its size is rough", "VASP supplied the band edges' small steps from the k-mesh to the true extrema, and the spin–orbit shift", "the search could add or remove outer atoms, so the element that meets the contact needn't be the one that usually ends this face"], "electron_barrier_eV": 1.88, "hole_barrier_eV": 1.25, "hse06_band_gap_eV": 3.14, "interface_energy_J_per_m2": 1.08, "interface_energy_with_no_reservoir_J_per_m2": 1.23, "values_are": "means over the cells", "cells_without_a_result": 0, "barrier_standard_error_eV": 0.19, "barrier_standard_error_is": "from the 0.27 eV by which such a contact's cells usually scatter", "chemical_potentials_against_the_elements_eV": {"Si": -0.36, "C": -0.36, "Mg": -0.13, "La": -0.13}, "cells": [{"contact_face": "(110)", "contact_strains_percent": [3.0, -5.3], "area_angstrom2": 65.5, "formula": "C72La15Mg14Si74", "electron_barrier_eV": 1.85, "hole_barrier_eV": 1.28, "interface_energy_J_per_m2": 0.94, "rough_electron_barrier_at_the_opposite_face_eV": 1.42, "k_mesh": [6, 2, 1], "largest_force_eV_per_angstrom": 0.105, "relaxation_settled": true, "thickest_mixed_layer_angstrom": 1.3, "contact_atoms": 29, "contact_atoms_over_3.6_angstrom_from_the_semiconductors": 15, "structure_from_the_learned_potential": {"lattice_angstrom": [[4.614, 2.664, 0.0], [-6.152, 10.655, 0.0], [3.261, -1.9, 36.728]], "species": ["La", "Mg", "La", "Mg", "Mg", "La", "Si", "La", "La", "La", "Mg", "Mg", "Si", "Si", "Si", "Si", "Si", "Si", "Si", "Si", "Si", "C", "C", "C", "C", "C", "C", "C", "C", "Si", "Si", "Si", "Si", "Si", "Si", "Si", "Si", "C", "C", "C", "C", "C", "C", "C", "C", "Si", "Si", "Si", "Si", "Si", "Si", "Si", "Si", "C", "C", "C", "C", "C", "C", "C", "C", "Si", "Si", "Si", "Si", "Si", "Si", "Si", "Si", "C", "C", "C", "C", "C", "C", "C", "C", "Si", "Si", "Si", "Si", "Si", "Si", "Si", "Si", "C", "C", "C", "C", "C", "C", "C", "C", "Si", "Si", "Si", "Si", "Si", "Si", "Si", "Si", "C", "C", "C", "C", "C", "C", "C", "C", "Si", "Si", "Si", "Si", "Si", "Si", "Si", "Si", "C", "C", "C", "C", "C", "C", "C", "C", "Si", "Si", "Si", "Si", "Si", "Si", "Si", "Si", "C", "C", "C", "C", "C", "C", "C", "C", "Si", "Si", "Si", "Si", "Si", "Si", "Si", "Si", "C", "C", "C", "C", "C", "C", "C", "C", "Mg", "Mg", "Mg", "La", "La", "La", "Mg", "La", "La", "La", "Mg", "Mg", "Mg", "Mg", "Mg", "La", "La", "La"], "cartesian_positions_angstrom": [[0.598, 1.909, -16.254], [1.696, 5.088, -15.962], [-3.668, 9.197, -15.868], [-2.38, 12.334, -15.705], [-0.372, 8.771, -15.725], [-1.647, 5.569, -15.696], [0.162, 3.723, -14.109], [2.974, 3.848, -12.98], [0.466, 6.918, -12.97], [-1.403, 10.784, -12.913], [-4.584, 11.371, -12.87], [-2.777, 7.391, -12.825], [-1.233, 4.58, -12.465], [-6.116, 10.646, -10.503], [1.513, 2.628, -10.464], [-3.104, 10.641, -10.407], [-1.501, 8.018, -10.397], [-1.553, 2.754, -10.377], [-4.52, 7.965, -10.361], [-3.055, 5.383, -10.358], [-0.078, 5.293, -10.334], [3.072, 3.566, -9.889], [-1.517, 11.529, -9.848], [1.487, 6.233, -9.797], [-4.621, 11.537, -9.758], [0.009, 3.538, -9.727], [-3.037, 8.892, -9.723], [0.017, 8.881, -9.708], [-1.54, 6.248, -9.696], [3.076, 3.558, -7.932], [-1.529, 11.539, -7.914], [-4.618, 11.539, -7.883], [1.523, 6.223, -7.873], [-3.064, 8.884, -7.848], [0.002, 3.543, -7.851], [0.006, 8.882, -7.833], [-1.539, 6.228, -7.827], [-3.071, 12.438, -7.3], [1.546, 4.439, -7.272], [-4.616, 9.766, -7.267], [-0.007, 1.766, -7.266], [-1.544, 4.435, -7.255], [-1.534, 9.781, -7.245], [0.003, 7.105, -7.223], [-3.076, 7.111, -7.224], [-3.073, 12.436, -5.375], [-0.004, 1.771, -5.361], [-1.538, 9.778, -5.348], [-4.617, 9.77, -5.361], [0.002, 7.104, -5.336], [-3.077, 7.109, -5.337], [1.544, 4.438, -5.36], [-1.54, 4.437, -5.35], [-1.54, 11.551, -4.725], [1.54, 0.892, -4.735], [-0.003, 8.882, -4.716], [-3.078, 8.887, -4.721], [1.54, 6.211, -4.72], [-1.539, 6.214, -4.718], [3.076, 3.55, -4.728], [0.003, 3.55, -4.732], [-1.538, 11.543, -2.832], [1.538, 0.888, -2.832], [0.0, 8.879, -2.832], [-3.076, 8.879, -2.832], [1.538, 6.215, -2.832], [-1.538, 6.215, -2.832], [3.076, 3.552, -2.832], [0.0, 3.552, -2.832], [0.0, 10.655, -2.209], [-3.076, 10.655, -2.209], [-3.076, 5.327, -2.209], [-1.538, 7.991, -2.209], [-1.538, 2.664, -2.209], [0.0, 5.327, -2.209], [0.0, 0.0, -2.209], [1.538, 2.664, -2.209], [0.0, 10.655, -0.315], [-3.076, 10.655, -0.315], [-3.076, 5.327, -0.315], [-1.538, 7.991, -0.315], [-1.538, 2.664, -0.315], [0.0, 5.327, -0.315], [0.0, 0.0, -0.315], [1.538, 2.664, -0.315], [-1.538, 11.543, 0.315], [1.538, 0.888, 0.315], [0.0, 8.879, 0.315], [-3.076, 8.879, 0.315], [1.538, 6.215, 0.315], [-1.538, 6.215, 0.315], [3.076, 3.552, 0.315], [0.0, 3.552, 0.315], [-1.538, 11.543, 2.203], [1.538, 0.888, 2.203], [0.0, 8.879, 2.203], [-3.076, 8.879, 2.203], [1.538, 6.215, 2.203], [-1.538, 6.215, 2.203], [3.076, 3.552, 2.203], [0.0, 3.552, 2.203], [-3.076, 12.431, 2.826], [0.0, 1.776, 2.826], [-1.538, 9.767, 2.826], [-4.614, 9.767, 2.826], [0.0, 7.103, 2.826], [-3.076, 7.103, 2.826], [1.538, 4.44, 2.826], [-1.538, 4.44, 2.826], [-3.076, 12.428, 4.731], [0.002, 1.771, 4.727], [-1.542, 9.77, 4.727], [-4.617, 9.767, 4.731], [-0.0, 7.106, 4.717], [-3.078, 7.108, 4.722], [1.541, 4.433, 4.72], [-1.535, 4.439, 4.716], [-1.54, 11.542, 5.372], [1.539, 0.885, 5.368], [-0.004, 8.884, 5.348], [-3.079, 8.883, 5.361], [1.54, 6.212, 5.333], [-1.539, 6.217, 5.339], [3.078, 3.546, 5.363], [0.002, 3.546, 5.348], [1.535, 6.205, 7.212], [-1.54, 6.218, 7.223], [-0.01, 8.885, 7.237], [0.004, 3.544, 7.238], [-3.077, 8.882, 7.258], [3.08, 3.542, 7.261], [-4.61, 11.541, 7.268], [-1.535, 11.544, 7.275], [1.529, 7.982, 7.81], [-0.0, 5.325, 7.822], [3.073, 5.325, 7.848], [-1.542, 7.99, 7.853], [1.538, 2.659, 7.88], [-4.609, 7.994, 7.887], [-6.14, 10.654, 7.9], [-3.076, 10.653, 7.904], [1.515, 7.948, 9.69], [-0.031, 5.325, 9.715], [3.04, 5.349, 9.747], [-1.528, 7.945, 9.757], [1.525, 2.702, 9.792], [-4.583, 7.965, 9.802], [0.016, 0.022, 9.817], [-3.06, 10.652, 9.819], [-1.558, 6.183, 10.324], [-0.011, 3.584, 10.383], [0.001, 8.854, 10.386], [3.081, 3.56, 10.415], [1.513, 6.214, 10.395], [-1.522, 11.537, 10.464], [-3.044, 8.854, 10.466], [1.543, 0.916, 10.496], [2.908, 1.886, 12.04], [-1.458, 9.371, 12.05], [0.639, 5.363, 12.263], [-2.841, 5.975, 12.471], [-0.546, 2.273, 12.498], [-4.616, 9.621, 12.544], [-1.614, 4.204, 15.319], [-0.32, 7.306, 15.129], [-2.389, 10.879, 15.267], [1.722, 3.735, 15.218], [-3.641, 7.731, 15.385], [0.425, 0.667, 15.443], [2.732, 2.08, 18.008], [0.678, 5.557, 18.022], [-1.269, 8.971, 17.806], [-0.628, 2.5, 18.136], [-2.652, 6.007, 18.189], [-4.632, 9.499, 18.035]]}, "structure_relaxed_in_r2scan": {"lattice_angstrom": [[4.614, 2.664, 0.0], [-6.152, 10.655, 0.0], [3.34, -1.87, 36.794]], "species": ["La", "Mg", "La", "Mg", "Mg", "La", "Si", "La", "La", "La", "Mg", "Mg", "Si", "Si", "Si", "Si", "Si", "Si", "Si", "Si", "Si", "C", "C", "C", "C", "C", "C", "C", "C", "Si", "Si", "Si", "Si", "Si", "Si", "Si", "Si", "C", "C", "C", "C", "C", "C", "C", "C", "Si", "Si", "Si", "Si", "Si", "Si", "Si", "Si", "C", "C", "C", "C", "C", "C", "C", "C", "Si", "Si", "Si", "Si", "Si", "Si", "Si", "Si", "C", "C", "C", "C", "C", "C", "C", "C", "Si", "Si", "Si", "Si", "Si", "Si", "Si", "Si", "C", "C", "C", "C", "C", "C", "C", "C", "Si", "Si", "Si", "Si", "Si", "Si", "Si", "Si", "C", "C", "C", "C", "C", "C", "C", "C", "Si", "Si", "Si", "Si", "Si", "Si", "Si", "Si", "C", "C", "C", "C", "C", "C", "C", "C", "Si", "Si", "Si", "Si", "Si", "Si", "Si", "Si", "C", "C", "C", "C", "C", "C", "C", "C", "Si", "Si", "Si", "Si", "Si", "Si", "Si", "Si", "C", "C", "C", "C", "C", "C", "C", "C", "Mg", "Mg", "Mg", "La", "La", "La", "Mg", "La", "La", "La", "Mg", "Mg", "Mg", "Mg", "Mg", "La", "La", "La"], "cartesian_positions_angstrom": [[0.621, 1.93, -16.304], [1.745, 5.075, -15.995], [-3.64, 9.222, -15.882], [-2.367, 12.378, -15.706], [-0.368, 8.853, -15.768], [-1.582, 5.639, -15.714], [0.101, 3.657, -14.114], [2.936, 3.9, -12.942], [0.522, 7.056, -13.055], [-1.39, 10.853, -12.89], [-4.591, 11.475, -12.863], [-2.734, 7.471, -12.832], [-1.174, 4.633, -12.456], [-6.131, 10.636, -10.505], [1.507, 2.604, -10.486], [-3.119, 10.622, -10.428], [-1.49, 8.001, -10.417], [-1.56, 2.751, -10.352], [-4.508, 7.944, -10.374], [-3.069, 5.368, -10.367], [-0.075, 5.295, -10.343], [3.067, 3.564, -9.889], [-1.521, 11.511, -9.867], [1.488, 6.222, -9.77], [-4.626, 11.516, -9.756], [0.01, 3.534, -9.727], [-3.036, 8.878, -9.728], [0.014, 8.874, -9.683], [-1.545, 6.228, -9.686], [3.076, 3.554, -7.932], [-1.53, 11.526, -7.925], [-4.62, 11.526, -7.889], [1.514, 6.215, -7.858], [-3.067, 8.874, -7.854], [0.003, 3.537, -7.854], [-0.0, 8.874, -7.824], [-1.549, 6.221, -7.828], [-3.071, 12.429, -7.303], [1.544, 4.431, -7.262], [-4.619, 9.755, -7.262], [-0.006, 1.76, -7.262], [-1.546, 4.428, -7.245], [-1.54, 9.773, -7.238], [-0.006, 7.098, -7.211], [-3.079, 7.105, -7.211], [-3.073, 12.431, -5.378], [-0.004, 1.766, -5.363], [-1.541, 9.774, -5.348], [-4.619, 9.763, -5.362], [-0.001, 7.099, -5.331], [-3.078, 7.104, -5.333], [1.543, 4.432, -5.358], [-1.542, 4.432, -5.348], [-1.542, 11.547, -4.726], [1.54, 0.887, -4.737], [-0.005, 8.879, -4.713], [-3.078, 8.882, -4.72], [1.538, 6.207, -4.718], [-1.54, 6.209, -4.714], [3.076, 3.545, -4.729], [0.001, 3.545, -4.73], [-1.538, 11.543, -2.832], [1.538, 0.888, -2.832], [0.0, 8.879, -2.832], [-3.076, 8.879, -2.832], [1.538, 6.215, -2.832], [-1.538, 6.215, -2.832], [3.076, 3.552, -2.832], [0.0, 3.552, -2.832], [0.0, 10.655, -2.209], [-3.076, 10.655, -2.209], [-3.076, 5.327, -2.209], [-1.538, 7.991, -2.209], [-1.538, 2.664, -2.209], [0.0, 5.327, -2.209], [0.0, 0.0, -2.209], [1.538, 2.664, -2.209], [0.0, 10.655, -0.315], [-3.076, 10.655, -0.315], [-3.076, 5.327, -0.315], [-1.538, 7.991, -0.315], [-1.538, 2.664, -0.315], [0.0, 5.327, -0.315], [0.0, 0.0, -0.315], [1.538, 2.664, -0.315], [-1.538, 11.543, 0.315], [1.538, 0.888, 0.315], [0.0, 8.879, 0.315], [-3.076, 8.879, 0.315], [1.538, 6.215, 0.315], [-1.538, 6.215, 0.315], [3.076, 3.552, 0.315], [0.0, 3.552, 0.315], [-1.538, 11.543, 2.203], [1.538, 0.888, 2.203], [0.0, 8.879, 2.203], [-3.076, 8.879, 2.203], [1.538, 6.215, 2.203], [-1.538, 6.215, 2.203], [3.076, 3.552, 2.203], [0.0, 3.552, 2.203], [-3.076, 12.431, 2.826], [0.0, 1.776, 2.826], [-1.538, 9.767, 2.826], [-4.614, 9.767, 2.826], [0.0, 7.103, 2.826], [-3.076, 7.103, 2.826], [1.538, 4.44, 2.826], [-1.538, 4.44, 2.826], [-3.076, 12.432, 4.729], [0.0, 1.775, 4.726], [-1.543, 9.774, 4.724], [-4.616, 9.771, 4.728], [-0.001, 7.109, 4.718], [-3.079, 7.111, 4.72], [1.54, 4.437, 4.721], [-1.536, 4.441, 4.718], [-1.54, 11.548, 5.365], [1.539, 0.891, 5.362], [-0.005, 8.888, 5.344], [-3.079, 8.887, 5.357], [1.539, 6.215, 5.336], [-1.54, 6.221, 5.337], [3.077, 3.552, 5.361], [0.001, 3.551, 5.348], [1.533, 6.213, 7.218], [-1.542, 6.226, 7.22], [-0.014, 8.892, 7.231], [0.001, 3.554, 7.238], [-3.078, 8.89, 7.252], [3.078, 3.555, 7.258], [-4.61, 11.554, 7.26], [-1.534, 11.554, 7.265], [1.525, 7.994, 7.808], [-0.006, 5.334, 7.827], [3.075, 5.335, 7.858], [-1.543, 7.998, 7.851], [1.537, 2.673, 7.882], [-4.611, 8.003, 7.88], [-6.141, 10.666, 7.888], [-3.076, 10.666, 7.893], [1.501, 7.964, 9.676], [-0.042, 5.347, 9.714], [3.034, 5.37, 9.756], [-1.542, 7.957, 9.753], [1.52, 2.714, 9.79], [-4.593, 7.974, 9.79], [0.015, 0.036, 9.796], [-3.058, 10.665, 9.802], [-1.576, 6.195, 10.334], [-0.015, 3.604, 10.416], [-0.007, 8.864, 10.402], [3.082, 3.574, 10.427], [1.505, 6.234, 10.38], [-1.527, 11.562, 10.459], [-3.052, 8.881, 10.454], [1.543, 0.921, 10.487], [2.919, 1.879, 11.999], [-1.446, 9.289, 12.07], [0.71, 5.25, 12.199], [-2.816, 5.832, 12.443], [-0.487, 2.214, 12.473], [-4.606, 9.599, 12.467], [-1.595, 4.164, 15.429], [-0.286, 7.25, 15.128], [-2.405, 10.856, 15.236], [1.73, 3.702, 15.217], [-3.621, 7.688, 15.363], [0.419, 0.644, 15.523], [2.72, 2.038, 18.004], [0.677, 5.567, 18.017], [-1.282, 8.929, 17.798], [-0.621, 2.477, 18.238], [-2.67, 5.996, 18.212], [-4.647, 9.449, 18.083]]}}, {"contact_face": "(100)", "contact_strains_percent": [-1.6, -5.3], "area_angstrom2": 73.7, "formula": "C77La20Mg15Si74", "electron_barrier_eV": 1.91, "hole_barrier_eV": 1.22, "interface_energy_J_per_m2": 1.22, "rough_electron_barrier_at_the_opposite_face_eV": 1.27, "k_mesh": [6, 2, 1], "largest_force_eV_per_angstrom": 0.069, "relaxation_settled": true, "thickest_mixed_layer_angstrom": 0.6, "contact_atoms": 35, "contact_atoms_over_3.6_angstrom_from_the_semiconductors": 21, "structure_from_the_learned_potential": {"lattice_angstrom": [[4.614, 2.664, 0.0], [-9.227, 10.655, 0.0], [-5.283, 1.431, 36.371]], "species": ["Mg", "Mg", "Mg", "Mg", "Mg", "C", "C", "La", "La", "La", "Si", "La", "C", "C", "Si", "La", "C", "Si", "Si", "Si", "C", "C", "Si", "Si", "Si", "C", "C", "C", "C", "C", "C", "C", "Si", "Si", "Si", "Si", "Si", "Si", "Si", "Si", "Si", "Si", "Si", "Si", "C", "C", "C", "C", "C", "C", "C", "C", "C", "Si", "Si", "Si", "Si", "Si", "Si", "Si", "Si", "Si", "C", "C", "C", "C", "C", "C", "C", "C", "C", "Si", "Si", "Si", "Si", "Si", "Si", "Si", "Si", "Si", "C", "C", "C", "C", "C", "C", "C", "C", "C", "Si", "Si", "Si", "Si", "Si", "Si", "Si", "Si", "Si", "C", "C", "C", "C", "C", "C", "C", "C", "C", "Si", "Si", "Si", "Si", "Si", "Si", "Si", "Si", "Si", "C", "C", "C", "C", "C", "C", "C", "C", "C", "Si", "Si", "Si", "Si", "Si", "Si", "Si", "Si", "Si", "C", "C", "C", "C", "C", "C", "C", "C", "C", "Si", "Si", "Si", "Si", "Si", "Si", "Si", "Si", "Si", "C", "C", "C", "C", "C", "C", "C", "C", "C", "La", "La", "La", "La", "La", "Mg", "Mg", "Mg", "Mg", "Mg", "La", "La", "La", "La", "La", "Mg", "Mg", "Mg", "Mg", "Mg", "La", "La", "La", "La", "La"], "cartesian_positions_angstrom": [[-4.291, 10.879, -13.273], [0.788, 1.43, -13.307], [-5.327, 7.504, -13.282], [-1.317, 6.277, -13.182], [2.416, 5.534, -13.285], [-4.494, 10.954, -11.106], [-1.426, 6.414, -11.059], [-2.941, 8.71, -11.146], [3.198, 2.454, -11.59], [-6.905, 9.759, -10.685], [0.493, 1.571, -10.112], [-3.733, 5.113, -10.842], [3.267, 3.931, -9.783], [-4.647, 11.207, -9.832], [-5.271, 7.461, -9.799], [0.531, 4.519, -10.566], [-1.498, 6.345, -9.753], [3.095, 3.633, -7.968], [-4.628, 11.487, -7.977], [1.498, 0.942, -7.931], [3.086, 1.801, -7.373], [-7.677, 9.751, -7.419], [-1.536, 6.243, -7.898], [-6.075, 8.789, -7.825], [-4.633, 6.27, -7.775], [-0.01, 7.13, -7.263], [-0.009, 1.764, -7.172], [1.537, 4.462, -7.295], [-1.553, 4.458, -7.287], [-4.597, 9.762, -7.238], [-3.057, 7.107, -7.216], [-6.179, 7.083, -7.12], [1.512, 6.253, -7.97], [-3.06, 8.868, -7.897], [-0.003, 3.512, -7.802], [-0.001, 1.77, -5.32], [-7.683, 9.769, -5.403], [-6.149, 12.439, -5.409], [-6.162, 7.098, -5.278], [-4.608, 9.771, -5.344], [0.0, 7.11, -5.352], [-3.068, 7.108, -5.328], [1.534, 4.448, -5.37], [-1.544, 4.443, -5.363], [1.553, 0.882, -4.75], [-6.157, 8.892, -4.727], [-4.609, 11.557, -4.76], [-4.608, 6.215, -4.707], [-3.088, 8.877, -4.697], [-3.076, 3.554, -4.736], [-1.532, 6.214, -4.726], [3.065, 3.544, -4.734], [-0.003, 3.558, -4.728], [1.538, 0.888, -2.832], [-6.152, 8.879, -2.832], [-4.614, 11.543, -2.832], [-4.614, 6.215, -2.832], [-3.076, 8.879, -2.832], [-3.076, 3.552, -2.832], [-1.538, 6.215, -2.832], [3.076, 3.552, -2.832], [0.0, 3.552, -2.832], [-6.152, 10.655, -2.209], [-4.614, 7.991, -2.209], [-3.076, 10.655, -2.209], [-3.076, 5.327, -2.209], [-1.538, 7.991, -2.209], [-1.538, 2.664, -2.209], [0.0, 5.327, -2.209], [0.0, 0.0, -2.209], [1.538, 2.664, -2.209], [-6.152, 10.655, -0.315], [-4.614, 7.991, -0.315], [-3.076, 10.655, -0.315], [-3.076, 5.327, -0.315], [-1.538, 7.991, -0.315], [-1.538, 2.664, -0.315], [0.0, 5.327, -0.315], [0.0, 0.0, -0.315], [1.538, 2.664, -0.315], [1.538, 0.888, 0.315], [-6.152, 8.879, 0.315], [-4.614, 11.543, 0.315], [-4.614, 6.215, 0.315], [-3.076, 8.879, 0.315], [-3.076, 3.552, 0.315], [-1.538, 6.215, 0.315], [3.076, 3.552, 0.315], [0.0, 3.552, 0.315], [1.538, 0.888, 2.203], [-6.152, 8.879, 2.203], [-4.614, 11.543, 2.203], [-4.614, 6.215, 2.203], [-3.076, 8.879, 2.203], [-3.076, 3.552, 2.203], [-1.538, 6.215, 2.203], [3.076, 3.552, 2.203], [0.0, 3.552, 2.203], [0.0, 1.776, 2.826], [-7.69, 9.767, 2.826], [-6.152, 12.431, 2.826], [-6.152, 7.103, 2.826], [-4.614, 9.767, 2.826], [0.0, 7.103, 2.826], [-3.076, 7.103, 2.826], [1.538, 4.44, 2.826], [-1.538, 4.44, 2.826], [0.001, 1.776, 4.725], [-7.691, 9.764, 4.726], [-6.149, 12.429, 4.727], [-6.151, 7.105, 4.727], [-4.617, 9.766, 4.726], [0.0, 7.102, 4.726], [-3.074, 7.104, 4.725], [1.537, 4.441, 4.726], [-1.541, 4.437, 4.723], [1.54, 0.884, 5.35], [-6.155, 8.88, 5.36], [-4.613, 11.538, 5.36], [-4.61, 6.216, 5.352], [-3.078, 8.882, 5.35], [-3.077, 3.55, 5.36], [-1.538, 6.209, 5.349], [3.078, 3.552, 5.352], [-0.003, 3.553, 5.35], [-7.685, 11.532, 7.242], [-3.081, 8.885, 7.242], [-1.534, 6.199, 7.242], [-0.011, 3.559, 7.242], [3.078, 3.554, 7.244], [-4.609, 6.214, 7.244], [-4.611, 11.53, 7.26], [-6.159, 8.885, 7.26], [1.536, 6.212, 7.261], [-1.542, 7.98, 7.819], [1.528, 2.662, 7.82], [-4.61, 13.308, 7.854], [-4.618, 7.996, 7.854], [-1.537, 2.664, 7.872], [-3.073, 5.324, 7.87], [0.0, 5.324, 7.88], [-6.152, 10.658, 7.886], [-3.071, 10.65, 7.885], [-1.573, 7.968, 9.696], [1.501, 2.642, 9.697], [4.585, 2.665, 9.751], [-4.625, 7.965, 9.753], [-3.088, 5.355, 9.789], [-1.519, 2.633, 9.792], [0.028, 5.342, 9.812], [-6.141, 10.692, 9.82], [-3.034, 10.643, 9.819], [-4.647, 6.213, 10.342], [3.057, 3.519, 10.348], [1.516, 0.92, 10.404], [-3.055, 8.843, 10.403], [-3.06, 3.559, 10.426], [0.012, 3.554, 10.431], [-1.527, 6.222, 10.429], [-4.583, 11.527, 10.438], [-6.146, 8.91, 10.443], [-1.664, 4.359, 12.339], [-4.515, 9.266, 12.408], [-8.091, 10.09, 12.404], [1.847, 3.219, 12.495], [-0.868, 7.983, 12.489], [-0.382, 1.816, 14.754], [-3.14, 6.805, 14.74], [-5.934, 11.587, 14.747], [-2.082, 10.397, 14.747], [0.545, 5.63, 14.736], [-1.825, 4.292, 16.765], [1.867, 3.257, 16.835], [-4.47, 9.231, 16.833], [-0.708, 8.059, 16.823], [-8.167, 10.088, 16.814], [0.419, 5.587, 18.824], [-0.373, 1.803, 18.862], [-2.029, 10.371, 18.88], [-3.01, 6.864, 18.897], [-5.975, 11.596, 18.892], [-1.925, 4.203, 20.833], [1.797, 3.284, 21.021], [-4.422, 9.265, 21.003], [-0.558, 8.1, 21.04], [-8.152, 10.036, 20.939]]}, "structure_relaxed_in_r2scan": {"lattice_angstrom": [[4.614, 2.664, 0.0], [-9.227, 10.655, 0.0], [-5.217, 1.473, 36.506]], "species": ["Mg", "Mg", "Mg", "Mg", "Mg", "C", "C", "La", "La", "La", "Si", "La", "C", "C", "Si", "La", "C", "Si", "Si", "Si", "C", "C", "Si", "Si", "Si", "C", "C", "C", "C", "C", "C", "C", "Si", "Si", "Si", "Si", "Si", "Si", "Si", "Si", "Si", "Si", "Si", "Si", "C", "C", "C", "C", "C", "C", "C", "C", "C", "Si", "Si", "Si", "Si", "Si", "Si", "Si", "Si", "Si", "C", "C", "C", "C", "C", "C", "C", "C", "C", "Si", "Si", "Si", "Si", "Si", "Si", "Si", "Si", "Si", "C", "C", "C", "C", "C", "C", "C", "C", "C", "Si", "Si", "Si", "Si", "Si", "Si", "Si", "Si", "Si", "C", "C", "C", "C", "C", "C", "C", "C", "C", "Si", "Si", "Si", "Si", "Si", "Si", "Si", "Si", "Si", "C", "C", "C", "C", "C", "C", "C", "C", "C", "Si", "Si", "Si", "Si", "Si", "Si", "Si", "Si", "Si", "C", "C", "C", "C", "C", "C", "C", "C", "C", "Si", "Si", "Si", "Si", "Si", "Si", "Si", "Si", "Si", "C", "C", "C", "C", "C", "C", "C", "C", "C", "La", "La", "La", "La", "La", "Mg", "Mg", "Mg", "Mg", "Mg", "La", "La", "La", "La", "La", "Mg", "Mg", "Mg", "Mg", "Mg", "La", "La", "La", "La", "La"], "cartesian_positions_angstrom": [[-4.315, 10.908, -13.277], [0.778, 1.442, -13.426], [-5.352, 7.478, -13.266], [-1.366, 6.197, -13.165], [2.278, 5.464, -13.453], [-4.532, 11.037, -11.096], [-1.433, 6.297, -11.039], [-2.957, 8.693, -11.165], [3.173, 2.56, -11.678], [-6.936, 9.783, -10.64], [0.517, 1.605, -10.08], [-3.79, 5.106, -10.684], [3.322, 3.886, -9.762], [-4.647, 11.199, -9.811], [-5.308, 7.466, -9.832], [0.785, 4.501, -10.511], [-1.415, 6.22, -9.738], [3.11, 3.615, -7.947], [-4.629, 11.481, -7.945], [1.505, 0.933, -7.916], [3.087, 1.792, -7.348], [-7.675, 9.746, -7.396], [-1.534, 6.22, -7.881], [-6.073, 8.787, -7.821], [-4.642, 6.28, -7.792], [-0.012, 7.134, -7.265], [-0.002, 1.77, -7.168], [1.54, 4.455, -7.294], [-1.54, 4.444, -7.266], [-4.596, 9.755, -7.234], [-3.062, 7.106, -7.235], [-6.182, 7.08, -7.125], [1.525, 6.248, -7.958], [-3.054, 8.878, -7.967], [-0.006, 3.516, -7.84], [0.001, 1.775, -5.32], [-7.68, 9.764, -5.392], [-6.147, 12.438, -5.399], [-6.162, 7.094, -5.288], [-4.604, 9.765, -5.35], [0.002, 7.118, -5.352], [-3.07, 7.11, -5.344], [1.535, 4.447, -5.373], [-1.542, 4.439, -5.358], [1.552, 0.881, -4.744], [-6.153, 8.888, -4.722], [-4.608, 11.553, -4.753], [-4.606, 6.218, -4.704], [-3.086, 8.875, -4.696], [-3.078, 3.554, -4.732], [-1.532, 6.217, -4.726], [3.068, 3.548, -4.73], [0.0, 3.558, -4.719], [1.538, 0.888, -2.832], [-6.152, 8.879, -2.832], [-4.614, 11.543, -2.832], [-4.614, 6.215, -2.832], [-3.076, 8.879, -2.832], [-3.076, 3.552, -2.832], [-1.538, 6.215, -2.832], [3.076, 3.552, -2.832], [0.0, 3.552, -2.832], [-6.152, 10.655, -2.209], [-4.614, 7.991, -2.209], [-3.076, 10.655, -2.209], [-3.076, 5.327, -2.209], [-1.538, 7.991, -2.209], [-1.538, 2.664, -2.209], [0.0, 5.327, -2.209], [0.0, 0.0, -2.209], [1.538, 2.664, -2.209], [-6.152, 10.655, -0.315], [-4.614, 7.991, -0.315], [-3.076, 10.655, -0.315], [-3.076, 5.327, -0.315], [-1.538, 7.991, -0.315], [-1.538, 2.664, -0.315], [0.0, 5.327, -0.315], [0.0, 0.0, -0.315], [1.538, 2.664, -0.315], [1.538, 0.888, 0.315], [-6.152, 8.879, 0.315], [-4.614, 11.543, 0.315], [-4.614, 6.215, 0.315], [-3.076, 8.879, 0.315], [-3.076, 3.552, 0.315], [-1.538, 6.215, 0.315], [3.076, 3.552, 0.315], [0.0, 3.552, 0.315], [1.538, 0.888, 2.203], [-6.152, 8.879, 2.203], [-4.614, 11.543, 2.203], [-4.614, 6.215, 2.203], [-3.076, 8.879, 2.203], [-3.076, 3.552, 2.203], [-1.538, 6.215, 2.203], [3.076, 3.552, 2.203], [0.0, 3.552, 2.203], [0.0, 1.776, 2.826], [-7.69, 9.767, 2.826], [-6.152, 12.431, 2.826], [-6.152, 7.103, 2.826], [-4.614, 9.767, 2.826], [0.0, 7.103, 2.826], [-3.076, 7.103, 2.826], [1.538, 4.44, 2.826], [-1.538, 4.44, 2.826], [0.001, 1.777, 4.722], [-7.69, 9.765, 4.722], [-6.149, 12.43, 4.724], [-6.151, 7.105, 4.724], [-4.616, 9.767, 4.722], [0.001, 7.102, 4.725], [-3.073, 7.103, 4.722], [1.537, 4.441, 4.725], [-1.542, 4.437, 4.721], [1.539, 0.886, 5.346], [-6.154, 8.881, 5.352], [-4.613, 11.54, 5.353], [-4.61, 6.216, 5.35], [-3.077, 8.881, 5.345], [-3.078, 3.55, 5.358], [-1.537, 6.21, 5.348], [3.078, 3.553, 5.35], [-0.004, 3.553, 5.348], [-7.686, 11.534, 7.235], [-3.08, 8.885, 7.235], [-1.534, 6.201, 7.239], [-0.011, 3.561, 7.239], [3.078, 3.555, 7.241], [-4.609, 6.215, 7.242], [-4.609, 11.534, 7.249], [-6.156, 8.887, 7.249], [1.536, 6.214, 7.259], [-1.541, 7.981, 7.822], [1.528, 2.664, 7.82], [-4.608, 13.309, 7.852], [-4.618, 8.001, 7.85], [-1.537, 2.667, 7.87], [-3.072, 5.326, 7.869], [-0.001, 5.326, 7.878], [-6.151, 10.661, 7.872], [-3.069, 10.652, 7.87], [-1.574, 7.976, 9.691], [1.506, 2.639, 9.689], [4.578, 2.668, 9.747], [-4.626, 7.959, 9.746], [-3.096, 5.359, 9.786], [-1.522, 2.627, 9.787], [0.02, 5.338, 9.805], [-6.143, 10.691, 9.796], [-3.039, 10.644, 9.793], [-4.65, 6.219, 10.349], [3.058, 3.516, 10.353], [1.519, 0.921, 10.403], [-3.056, 8.847, 10.4], [-3.072, 3.556, 10.428], [0.01, 3.548, 10.442], [-1.534, 6.225, 10.445], [-4.586, 11.524, 10.437], [-6.154, 8.91, 10.439], [-1.675, 4.345, 12.308], [-4.521, 9.306, 12.352], [-8.055, 10.074, 12.358], [1.826, 3.236, 12.468], [-0.842, 7.932, 12.462], [-0.378, 1.829, 14.82], [-3.142, 6.799, 14.807], [-5.888, 11.614, 14.804], [-2.093, 10.381, 14.818], [0.551, 5.613, 14.812], [-1.805, 4.314, 16.842], [1.878, 3.246, 16.904], [-4.486, 9.22, 16.874], [-0.727, 8.011, 16.907], [-8.117, 10.124, 16.861], [0.495, 5.553, 18.906], [-0.383, 1.816, 18.926], [-2.075, 10.394, 18.913], [-3.075, 6.871, 18.948], [-5.912, 11.602, 18.942], [-1.838, 4.239, 20.852], [1.854, 3.22, 21.113], [-4.464, 9.286, 21.058], [-0.653, 8.085, 21.009], [-8.134, 10.086, 20.992]]}}], "notes_on_the_results": {"notes": ["the search could add or remove atoms at the chemical potentials given, as if from a reservoir, and the interface energy includes what that gained; had the two crystals been their only source, with pure elements left over, the same cells would give 1.23 J/m², or less if those elements reacted in turn"]}, "run_times": ["structure search with the learned potential PET-MAD, 3 runs (61 to 186 atoms): 354 to 1,083 s each on 16 vCPUs (AMD EPYC).", "r²SCAN relaxation in our DFT code, 2 runs (175 to 186 atoms): 250 to 386 s each on 16 vCPUs (AMD EPYC, Intel Xeon).", "r²SCAN single point in our DFT code (175 atoms): 229 s on 16 vCPUs (AMD EPYC).", "r²SCAN single point in our DFT code (186 atoms): 337 s on 16 vCPUs (Intel Xeon)."]}